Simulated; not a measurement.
{"material": "amorphous Ge₁₉Se₇₃S₈", "family": "infrared chalcogenide glasses", "design": {"base": "Se", "second": "Ge", "second_percent": 19, "third": "S", "third_percent": 8, "fourth": null, "fourth_percent": 0}, "nominal_atomic_percent": {"Ge": 19.0, "S": 8.0, "Se": 73.0}, "method": "One cell of this glass, which learned potentials quenched from the melt and DFT then relaxed. One cell's values scatter about the glass's. The melts were cooled under a load, which was chosen to bring six trial glasses near their measured densities. So fast a quench leaves more disorder than a real glass has, and the composition may really crystallise or unmix. VASP then calculated the cells in r²SCAN+rVV10 at one k-point, without spin. A cell counts as relaxed if no force is over 0.15 eV/Å. A learned potential proposes how the ions follow a strain or a field, and directions in which it slides are pinned. That can leave one cell's modulus a fifth too high. The moduli are Voigt's averages, an upper bound. Neighbours are counted within 0.4 Å of the sum of their covalent radii but not across four-membered rings, and their means are over the atoms. The mean bond length averages each kind of bond's median. The formation energy is from the elements' crystals and molecules, whose runs had their own cutoff and k-meshes, with no correction. The electrons' responses are plain r²SCAN's. The spectrum is of independent electrons on a finer mesh, with the empty bands raised by HSE06's shift. Tauc's line is fitted where α is 100,000 to 400,000 per cm. The index is at 1550 nm, from that spectrum alone. The index leaves out the defects' absorption, below the Tauc gap or under 0.25 eV in r²SCAN. A nearly gapless cell's index can be a fifth from the others'.", "check_against_measurements": {"summary": "Against measurements on chalcogenide films and glasses, this method's mean error, and its root-mean-square error in a change, were: density 3% low and 4% (32 cases, and 1 with no value); Young's modulus 14% low and 20% (32 cases); index 7% high and 11% (18 cases); dielectric constant κ 4% high and 24% (8 cases, and 2 with no value); Tauc gap 22% low and 29% (27 cases). Over amorphous materials of all sorts, they were 1% high and 2% for 50 bond lengths, and 1% high and 13% for 53 coordination numbers. Between like materials the Tauc gap did no better than predicting no change. There were too few cases to judge dielectric constant κ. No formation energy or thermal conductivity was compared.", "properties": {"density": {"bar": "met", "least_change_taken_as_resolved": "10%"}, "Young's modulus": {"bar": "missed, with an error in a change of 20%, against a bar of 13% and 44% for predicting no change", "least_change_taken_as_resolved": "22%"}, "refractive index": {"bar": "missed, with an error in a change of 11%, against a bar of 3.5% and 22% for predicting no change", "least_change_taken_as_resolved": "13%"}, "mean bond length": {"bar": "missed, with an error in a change of 2.7% among films, against a bar of 2% and 22% for predicting no change", "least_change_taken_as_resolved": "4%"}, "mean coordination number": {"bar": "missed, with an error in a change of 13% (15% among films), against a bar of 10% and 69% for predicting no change", "least_change_taken_as_resolved": "17%"}}, "failed": {"Tauc gap, between like materials": "an error in a change of 29%, against a bar of 9% and 24% for predicting no change"}}, "atoms_in_the_cell": {"Ge": 19, "S": 8, "Se": 73}, "density_g_per_cm3": 3.919, "youngs_modulus_gpa": 10.66, "mean_coordination": 2.38, "mean_bond_length_angstrom": 2.354, "formation_energy_ev_per_atom": -0.094, "bulk_modulus_gpa": 8.654, "shear_modulus_gpa": 4.117, "failures": [], "structure_from_the_learned_potential": {"cubic_cell_side_angstrom": 14.618, "positions_angstrom": {"Ge": [[14.128, 1.93, 6.621], [11.338, 10.592, 4.632], [2.097, 4.908, 14.534], [0.985, 11.794, 1.295], [7.7, 2.601, 14.421], [1.205, 7.184, 7.057], [12.022, 5.358, 12.505], [7.122, 0.737, 9.481], [7.597, 7.226, 0.835], [7.625, 3.397, 6.946], [0.09, 13.883, 4.06], [6.62, 1.078, 2.466], [1.568, 5.322, 3.851], [11.142, 3.429, 7.508], [13.657, 7.861, 4.475], [10.317, 9.146, 0.498], [6.539, 13.361, 4.32], [8.836, 14.527, 12.435], [3.305, 12.125, 4.047]], "S": [[13.159, 3.963, 6.69], [9.548, 4.189, 6.115], [5.274, 12.068, 3.001], [2.532, 12.784, 0.018], [8.266, 8.984, 14.253], [9.029, 0.798, 14.47], [0.834, 8.684, 5.473], [13.511, 6.133, 13.988]], "Se": [[11.138, 9.263, 6.592], [9.381, 10.947, 3.316], [13.88, 13.28, 1.904], [2.414, 14.327, 3.937], [7.504, 3.219, 2.079], [11.142, 10.746, 9.942], [1.898, 9.659, 9.298], [1.72, 3.089, 2.982], [4.846, 3.486, 8.866], [9.535, 5.909, 1.148], [3.285, 6.674, 2.931], [10.92, 13.347, 12.405], [13.92, 7.29, 8.511], [8.875, 1.609, 10.809], [13.592, 1.332, 4.379], [5.428, 7.999, 12.762], [10.496, 11.392, 1.295], [3.275, 3.322, 1.234], [5.651, 10.417, 6.187], [0.433, 8.177, 10.381], [8.313, 14.087, 2.972], [14.146, 12.398, 5.832], [2.276, 7.107, 0.873], [10.835, 4.825, 9.395], [8.628, 4.393, 13.21], [7.012, 4.34, 9.056], [9.166, 10.186, 11.048], [6.813, 13.266, 12.196], [6.947, 13.012, 9.86], [13.161, 0.717, 8.393], [6.63, 8.29, 2.753], [5.952, 6.273, 5.792], [12.977, 9.709, 3.148], [5.262, 7.273, 10.585], [1.293, 4.561, 10.939], [3.129, 7.956, 8.185], [10.673, 7.259, 11.967], [6.014, 3.982, 5.292], [1.599, 2.244, 10.585], [11.857, 12.741, 5.494], [1.857, 2.07, 7.097], [1.353, 1.328, 12.717], [7.54, 9.904, 9.381], [3.077, 5.066, 12.365], [10.627, 7.629, 2.333], [3.579, 11.468, 6.36], [4.96, 1.497, 10.126], [1.959, 5.108, 6.192], [1.983, 10.506, 2.995], [14.42, 4.186, 14.533], [5.517, 2.058, 13.694], [10.826, 3.455, 13.311], [5.922, 6.118, 14.15], [7.289, 7.579, 9.393], [11.044, 13.074, 10.083], [1.631, 9.878, 12.939], [2.459, 14.389, 7.332], [0.318, 12.542, 9.758], [11.786, 7.165, 5.776], [5.405, 0.858, 4.494], [14.573, 12.704, 12.033], [7.701, 1.018, 7.194], [12.932, 4.439, 10.505], [7.17, 12.208, 6.328], [13.87, 0.29, 12.518], [3.465, 10.882, 14.012], [0.009, 9.979, 0.068], [10.971, 1.058, 7.615], [13.977, 5.92, 3.201], [5.336, 0.263, 0.589], [11.825, 8.85, 13.259], [2.454, 13.704, 9.547], [7.67, 7.325, 4.603]]}}, "structure_relaxed_by_dft": {"cubic_cell_side_angstrom": 14.638, "positions_angstrom": {"Ge": [[14.22, 1.889, 6.711], [11.319, 10.607, 4.613], [2.028, 4.908, 14.441], [0.995, 11.832, 1.297], [7.642, 2.609, 14.296], [1.186, 7.175, 7.078], [11.975, 5.426, 12.529], [7.149, 0.737, 9.448], [7.574, 7.285, 0.926], [7.723, 3.428, 6.905], [0.133, 13.899, 4.111], [6.586, 1.11, 2.393], [1.578, 5.355, 3.83], [11.219, 3.415, 7.562], [13.693, 7.898, 4.486], [10.349, 9.165, 0.476], [6.56, 13.44, 4.307], [8.885, 14.514, 12.392], [3.324, 12.11, 4.085]], "S": [[13.283, 3.939, 6.85], [9.676, 4.181, 6.101], [5.291, 12.108, 3.024], [2.585, 12.652, 14.565], [8.273, 9.0, 14.304], [8.975, 0.81, 14.428], [0.885, 8.679, 5.47], [13.452, 6.145, 14.054]], "Se": [[11.165, 9.306, 6.598], [9.357, 10.968, 3.288], [13.975, 13.392, 1.92], [2.464, 14.325, 4.034], [7.458, 3.243, 1.949], [11.189, 10.749, 9.994], [1.88, 9.354, 9.672], [1.684, 3.139, 2.917], [4.93, 3.447, 8.695], [9.446, 5.909, 1.309], [3.261, 6.683, 2.805], [11.011, 13.414, 12.443], [13.861, 7.368, 8.448], [8.973, 1.535, 10.73], [13.696, 1.351, 4.446], [5.388, 7.998, 12.821], [10.52, 11.417, 1.295], [3.256, 3.383, 1.175], [5.758, 10.451, 6.124], [0.338, 7.78, 10.486], [8.292, 14.134, 2.87], [14.146, 12.363, 5.823], [2.121, 7.101, 0.808], [10.854, 4.854, 9.415], [8.557, 4.419, 13.085], [7.057, 4.414, 8.961], [9.202, 10.267, 11.103], [6.856, 13.266, 12.147], [6.873, 13.03, 9.8], [13.193, 0.58, 8.381], [6.614, 8.405, 2.824], [6.009, 6.332, 5.799], [12.977, 9.742, 3.152], [5.387, 7.218, 10.648], [1.364, 4.462, 10.842], [3.092, 7.841, 8.326], [10.606, 7.303, 11.965], [6.14, 4.062, 5.215], [1.773, 2.134, 10.687], [11.861, 12.75, 5.494], [1.923, 2.014, 7.23], [1.442, 1.363, 12.868], [7.6, 9.931, 9.424], [3.046, 5.196, 12.278], [10.72, 7.645, 2.289], [3.601, 11.31, 6.344], [5.065, 1.641, 10.179], [1.998, 5.115, 6.173], [1.992, 10.519, 2.98], [14.397, 4.142, 14.386], [5.443, 2.018, 13.628], [10.757, 3.497, 13.259], [5.845, 6.195, 14.309], [7.42, 7.593, 9.483], [11.141, 13.092, 10.118], [1.331, 9.854, 12.922], [2.451, 14.325, 7.474], [0.242, 12.676, 9.92], [11.838, 7.201, 5.8], [5.444, 0.926, 4.48], [14.514, 12.874, 12.198], [7.696, 1.04, 7.158], [12.965, 4.566, 10.532], [7.147, 12.334, 6.359], [13.908, 0.461, 12.692], [3.292, 10.668, 13.931], [14.508, 10.034, 0.167], [11.025, 1.043, 7.585], [13.999, 5.951, 3.2], [5.266, 0.271, 0.561], [11.808, 8.905, 13.206], [2.479, 13.556, 9.67], [7.702, 7.464, 4.655]]}}, "run_times": ["melt and quench on a learned NEP in LAMMPS, and an anneal on PET-MAD-S 1.6, 6 runs (100 atoms): 1,259 to 1,589 s each on 4 vCPUs (AMD EPYC).", "r²SCAN+rVV10 relaxation in VASP, 6 runs (100 atoms): 489 to 1,781 s each on 16 vCPUs (AMD EPYC, Intel Xeon).", "r²SCAN response to a field in VASP, 4 runs (100 atoms): 2,040 to 5,217 s each on 16 vCPUs (AMD EPYC).", "r²SCAN+rVV10 force constants in VASP, 4 runs (100 atoms): 863 to 1,242 s each on 16 vCPUs (AMD EPYC, Intel Xeon).", "r²SCAN+rVV10 elastic constants in VASP, 6 runs (100 atoms): 1,107 to 1,756 s each on 16 vCPUs (AMD EPYC, Intel Xeon).", "HSE06 levels in VASP, 4 runs (100 atoms): 156 to 279 s each on 16 vCPUs (AMD EPYC).", "r²SCAN optical spectrum in VASP, 4 runs (100 atoms): 756 to 1,008 s each on 16 vCPUs (AMD EPYC)."]}